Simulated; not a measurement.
{"formula": "SrIrAuGa2", "space_group": "P4/nmm", "property": "Mössbauer parameters", "of": {"nucleus": "197Au"}, "method": {"name": "r²SCAN", "program": "dft", "known_error": "Those of linear gold(I) were 11 to 38% too small, and those of square-planar gold(III) up to 1.9 mm/s off, most of all where the measured one is near zero."}, "notes": ["Spin–orbit coupling is left out, which can move the gradients at and beside Ir and Au. In our tests it moved some heavy elements' by next to nothing, and Bi's in Bi₂Se₃ by over half.", "The line was fitted to shifts from −1.47 to +2.45 mm/s, so one outside that range may be further off."], "values": {"sites": {"Au": {"isomer_shift_mm_per_s": null, "quadrupole_splitting_mm_per_s": 1.67, "Vzz_1e21_V_per_m2": 15.7, "asymmetry": 0, "Vzz_axis": "along c"}}}, "structure": {"origin_choice": 2, "cell": {"a": 4.484, "c": 10.068}, "sites": [["Sr", "2c", 0.25, 0.25, 0.2533], ["Ir", "2c", 0.25, 0.25, 0.6187], ["Au", "2a", 0.75, 0.25, 0], ["Ga", "2b", 0.75, 0.25, 0.5], ["Ga", "2c", 0.25, 0.25, 0.8617]], "relaxed_in": "r²SCAN", "starting_structure": "a calculated one from the Open Quantum Materials Database"}, "ground_state": {"method": "r²SCAN", "program": "dft", "energy_above_hull_meV_per_atom": 41, "magnetic_order": "none"}, "notes_on_the_results": {"notes": ["The parameters are for atoms at rest. Velocities are for the γ ray of 77.3 keV. The splitting has the sign of eQVzz, for the ground level's tabulated quadrupole moment Q of +547 mb (Stone, IAEA, INDC(NDS)-0833, 2021).", "At Au the isomer shift comes out as +4.01 mm/s.", "By Löwdin's projections in the DFT code, Au's d orbitals hold 9.62 electrons, and dxy + dx²−y² − (dxz + dyz)/2 − dz² is 0.00, with z along the axis of Vzz. These counts move charge from anions to cations, so they compare only between sites with like neighbours, and to about 0.03 electron. A positive imbalance makes Vzz more positive, but uneven p orbitals, which aren't counted, often outweigh it.", "The isomer shift is against a source in Pt, from the density at the nucleus by a straight line that is fitted to the measured shifts of 12 sites. It misses those by nearly a fifth of their range, so the shift isn't given as a value."]}, "run_times": {"this_property": ["r²SCAN single point with electric field gradients (10 atoms, 1,960 k-points): 2.1 min on 4 vCPUs (Intel Xeon).", "r²SCAN single point with electric field gradients on a coarser k-mesh as a check (10 atoms, 968 k-points): 45 s on 4 vCPUs (Intel Xeon).", "r²SCAN single point (10 atoms, 432 k-points): 29 s on 4 vCPUs (AMD EPYC).", "Together these used 13 vCPU-minutes."]}}